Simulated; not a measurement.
{"formula": "CdAlAsSe", "space_group": "R3m", "property": "self-trapping of a carrier as a small polaron", "of": {"carrier": "hole"}, "method": {"name": "r²SCAN+rVV10 supercell at one k-point, searched from several distortions in PBEsol, with the carrier's self-interaction avoided by taking its energy from an orbital of the distorted, neutral cell and its forces from a run with a twentieth of it", "program": "VASP 6.6.1, with our DFT code for the permittivities", "known_error": "In 34 cases in oxides and halides, of which only three were free holes, it agreed with measurement on whether a carrier traps itself."}, "notes": ["A starting distortion around a single atom was calculated for Se and As, and for no other element.", "The remaining notes are on the crystal's structure and ground state.", "The gap in r²SCAN+rVV10 is typically 20 to 30% too narrow, by our tests."], "structure": {"cell": {"a": 4.104, "c": 20.663}, "sites": [["Cd", "3a", 0, 0, 0], ["Al", "3a", 0, 0, 0.4935], ["As", "3a", 0, 0, 0.1254], ["Se", "3a", 0, 0, 0.6105]], "relaxed_in": "r²SCAN+rVV10", "starting_structure": "a calculated one, made by putting other elements into a structure from the Materials Project or the Crystallography Open Database and relaxing it with the learned potential PET-OMat"}, "values": {"trapping_energy_eV": 0.0}, "ground_state": {"method": "r²SCAN+rVV10", "program": "our DFT code", "energy_above_hull_meV_per_atom": 11, "magnetic_order": "none"}, "notes_on_the_results": {"notes": ["The supercell has 48 atoms, and its images lie 11.0 Å apart. In that cell, at one mean-value k-point, away from Γ, VASP relaxed three starting distortions with PBEsol, in which none bound the hole, and then the likeliest of them with r²SCAN+rVV10. In r²SCAN+rVV10, at that k-point, the undistorted cell's highest filled orbital is 46% on Se, 40% on As and 11% on Cd, counting only what lies within spheres about the atoms.", "No self-trapped hole was found. From the likeliest starting structure it spread too far to count as localised in both functionals, even when the forces that it exerts on the atoms were artificially increased. So the trapping energy is given as 0. A large polaron, wider than the cell, isn't ruled out."]}, "run_times": {"this_property": ["Our DFT code, r²SCAN single point, 2 runs (4 atoms): 6 s (108 k-points) and 7 s (400 k-points) on 4 vCPUs (Intel Xeon 6975P-C).", "Our DFT code, r²SCAN single point with band energies, 2 runs (4 atoms, 108 k-points): 4 s (bands at 3 k-points) and 10 s (bands at 68 k-points) on 4 vCPUs (Intel Xeon).", "Our DFT code, r²SCAN DFPT Γ-point phonons, permittivity and Born charges with their ground state (4 atoms, 196 k-points, 9×9×9 k-mesh for the density and further k-points of its own for the field's response): 78 s on 4 vCPUs (AMD EPYC)."]}}